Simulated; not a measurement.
{"formula": "TiIr3B4", "space_group": "P6_3/m", "property": "optical response and colour of a metal", "method": {"name": "r²SCAN", "program": "dft", "known_error": "In our tests on 21 metals, its reflectance near 633 nm missed the measured one by 4 percentage points in the median, but by 19 to 28 in copper, TiN and AuAl₂, and in an earlier test by 38 in VN."}, "notes": ["The spectrum is that of independent particles, without local fields or spin–orbit coupling. The free electrons' damping isn't calculated, but taken as 0.1 eV. The transitions between bands are smeared by 0.1 eV, and their lifetimes, which would smooth peaks and dips, are left out.", "A reflectance is a flat surface's at normal incidence, and the colour is that of its mirror reflection in daylight. They and ε are means over polarisations. The film is free-standing and has that mean ε, and the sunlight is AM1.5G. The sphere is far smaller than the wavelength, and a value for a range is a mean over photon energy. The dip is the lowest clear local minimum from 390 to 750 nm, and its place is only rough.", "The lowest plasmon is taken as the first energy at which ε₁ rises through zero with an ε₂ under 2, or under 5 if that zero is sharp."], "values": {"unscreened_plasma_energy_of_free_electrons_eV": 2.68, "least_unscreened_plasma_energy_over_polarisations_eV": 2.2, "polarisation_of_plasmon_and_onset": "along c", "lowest_plasmon_eV": null, "interband_onset_eV": null, "reflectance_percent": {"450 nm": 48, "550 nm": 50, "633 nm": 52, "650 nm": 52}, "permittivity_at_633_nm": {"ε1": 12, "ε2": 24}, "dip_in_reflectance": {"wavelength_nm": 460, "reflectance_percent": 47}, "interband_ε2": {"0.5 eV": 29, "0.75 eV": 29, "1 eV": 31, "1.25 eV": 22, "1.5 eV": 24, "2 eV": 24, "3 eV": 23, "5 eV": 12}, "colour_CIELAB": {"L*": 76, "a*": 1, "b*": 2, "C*": 2}, "sunlight_absorbed_by_an_opaque_piece_percent": 48, "daylight_through_a_10_nm_film_percent": 20, "width_of_hyperbolic_range_eV": 0.0, "absorption_of_a_small_sphere_in_water_um2_per_um3": {"400 to 700 nm": 8.8, "700 to 1350 nm": 3.9}, "mean_interband_ε2_from_800_to_2500_nm": 27}, "structure": {"cell": {"a": 7.483, "c": 3.462}, "sites": [["Ti", "2c", "1/3", "2/3", 0.25], ["Ir", "6h", 0.3329, 0.0793, 0.25], ["B", "2b", 0, 0, 0], ["B", "6h", 0.4517, 0.403, 0.25]], "relaxed_in": "r²SCAN", "starting_structure": "a guess, made by putting other elements into another crystal's structure, and relaxing or resizing it with learned potentials"}, "ground_state": {"method": "r²SCAN", "program": "dft", "energy_above_hull_meV_per_atom": 76, "magnetic_order": "none"}, "notes_on_the_results": {"notes": ["The free electrons' plasma energy is 2.68 eV (2.2 across c and 3.5 along c). The plasmon is given for light polarised along c, where the crystal conducts best. That polarisation's ε₁ first rises through zero at 0.73 eV, but with an ε₂ of 24 that is too damped to count as a plasmon. That polarisation has no plasmon up to 24 eV.", "Up to 8 eV, the mean ε₂ of the transitions between bands has local peaks of 32 at 0.9 eV and 23 at 3.1 eV. For light polarised along c, the ε₂ of the transitions between bands is already over 1 at 0.3 eV, the lowest energy that is looked at, so no onset is given.", "The absorption of a small sphere of it in water has no strong, clear peak between 0.5 and 5 eV, but rises to 39 μm² per μm³ by 5 eV. The sphere's plasmon needs ε₁ near −3.5 and a small ε₂.", "From 3.76 eV to 4.52 eV, ε₁ is negative for one polarisation and positive for another, and that is the widest of several such stretches. But to count as hyperbolic it has to be larger in size than ε₂ in both, and no such range is 0.05 eV wide. Within that stretch it comes nearest at 4.16 eV, where ε is −0.98 + 14i across c and 3.8 + 15i along c."]}, "run_times": {"this_property": ["r²SCAN single point with independent-particle optics (16 atoms, 468 k-points, 173 bands, k·p interpolation between the k-points): 2.4 min on 4 vCPUs (Intel Xeon)."]}}